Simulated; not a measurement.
{"formula": "H3PO4", "space_group": "P2_1/c", "property": "relaxed structure and ground state", "method": {"name": "r²SCAN", "program": "VASP 6.6.1", "in_general": "The crystal is relaxed with density functional theory in VASP, a plane-wave PAW code, using r²SCAN, a meta-GGA functional, with spin. DFT starts from a learned potential's guess (PET-MAD or PET-OMat) where that lies near the starting structure, and from the starting structure too where the guess goes far. A few collinear magnetic orders are tried wherever a moment survives, and the relaxation keeps the starting symmetry unless such an order lowers it. All this is at 0 K, for perfectly ordered crystals, without zero-point energy, spin–orbit coupling, a Hubbard U or long-range dispersion forces. VASP gives the energies, forces and stresses, and our own optimiser moves the atoms and the cell, with the stress corrected for the finite cutoff."}, "structure": {"cell": {"a": 5.761, "b": 4.781, "c": 11.662, "beta": 95.84}, "sites": [["H", "4e", 0.021, 0.1351, 0.3221], ["H", "4e", 0.2249, 0.0664, 0.95], ["H", "4e", 0.3665, 0.011, 0.6711], ["P", "4e", 0.2919, 0.687, 0.859], ["O", "4e", 0.176, 0.1046, 0.3709], ["O", "4e", 0.2174, 0.6804, 0.2443], ["O", "4e", 0.225, 0.6362, 0.4629], ["O", "4e", 0.4415, 0.1437, 0.6186]], "relaxed_in": "r²SCAN", "starting_structure": "a calculated one from the Materials Project", "before_relaxation": {"space_group": "P2_1/c", "cell": {"a": 5.748, "b": 4.732, "c": 11.495, "beta": 95.8}, "sites": [["H", "4e", 0.0158, 0.1349, 0.3232], ["H", "4e", 0.2243, 0.0757, 0.9522], ["H", "4e", 0.3652, 0.0075, 0.6711], ["P", "4e", 0.2914, 0.6886, 0.8609], ["O", "4e", 0.1715, 0.1027, 0.3732], ["O", "4e", 0.2171, 0.6781, 0.2443], ["O", "4e", 0.2274, 0.6299, 0.4655], ["O", "4e", 0.4427, 0.1413, 0.618]]}}, "values": {"volume_Å3_per_atom": 9.98, "density_g_per_cm3": 2.04, "formation_energy_eV_per_atom": -1.612, "cohesive_energy_eV_per_atom": 4.31, "band_gap_eV": 6.69, "least_direct_gap_eV": 6.69, "magnetic_order": "none"}, "notes_on_the_results": {"notes": ["Relaxed H₃PO₄: space group P2_1/c, 32 atoms in the primitive cell, 9.98 Å³ per atom, 2.04 g/cm³", "Neighbours: H1 and H3 have 1 O at 1.01 to 1.02 Å, and face 1 O at 1.52 to 1.57 Å (O–H···O 172 to 177°). H2 has 1 O at 0.98 Å, and faces 1 O at 1.83 Å (O–H···O 158°). P has 4 O (1 at 1.50, 1 at 1.55 and 2 at 1.56 Å). O1, O3 and O4 have 1 H at 0.98 to 1.02 Å and 1 P at 1.55 to 1.56 Å. O2 has 1 P at 1.50 Å.", "The strongest bonds, judged by their lengths, form separate H₃PO₄ groups, and the shortest contact between those is H–O at 1.52 Å. Between atoms other than H it is O–O at 2.54 Å.", "Formation energy: −1.612 eV per atom, from H₂ molecules, black P (space group Cmce; measured enthalpies usually start from red P or else from white P, which lies higher) and O₂ molecules.", "Cohesive energy: 4.31 eV per atom, from free atoms. The elements' own are H 2.33, P 3.40, O 2.81.", "Magnetism: no moments survive from a start with parallel spins.", "Band gap (r²SCAN): 6.69 eV, direct, at Γ."]}, "run_times": {"this_calculation": ["The learned potential PET-MAD, first guess at the structure, which DFT may not use (32 atoms): 15 s on 4 vCPUs (Intel Xeon).", "VASP, r²SCAN single point (32 atoms, 18 k-points, spin-polarised, light settings): 6.3 min on 4 vCPUs (AMD EPYC).", "The learned potential PET-OMat, finite-difference Hessian to precondition DFT's relaxation, 2 runs (32 atoms): 11 to 13 s each on 4 vCPUs (Intel Xeon).", "VASP, r²SCAN relaxation, 2 runs (32 atoms): 6.8 min (18 k-points, 6 steps) and 8.5 min (64 k-points, 3 steps) on 16 vCPUs (AMD EPYC).", "VASP, r²SCAN single point with band energies (32 atoms, 32 k-points, bands at 93 k-points): 8.6 min on 16 vCPUs (Intel Xeon).", "Together these used 6.8 vCPU-hours."]}}